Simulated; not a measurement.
{"formula": "Bi2O2(SeO3)", "space_group": "Aem2", "property": "Pockels effect", "method": {"name": "r²SCAN perturbation theory for χ⁽²⁾, the Raman tensors and the Born charges, and r²SCAN+rVV10 finite displacements for the vibrations at Γ, in a clamped cell at 0 K and at low optical frequency", "program": "The DFT code, with our own scripts for combining those by Veithen, Gonze and Ghosez's formula", "known_error": "The error of these figures isn't known, since our tests against measurement counted no such run."}, "notes": ["Where a cation has a lone pair, as Pb, Bi and Sn can, r²SCAN can greatly overstate the polar distortion, as it did in PbTiO₃ and Sn₂P₂S₆.", "The values leave out spin–orbit coupling.", "The remaining notes are on the crystal's structure and ground state.", "Without spin–orbit coupling, a wide gap in r²SCAN+rVV10 of an oxide of Bi is typically within about 10% of the measured edge of absorption.", "With spin–orbit coupling a gap in r²SCAN+rVV10 is usually too narrow, so it needn't be nearer the real one than the gap without."], "caution": "Some of these results are doubtful; see the notes after them.", "structure": {"cell": {"a": 11.325, "b": 16.244, "c": 5.475}, "sites": [["Bi", "4c", 0.1193, 0.25, 0], ["Bi", "4c", 0.379, 0.25, 0.4682], ["Bi", "8d", 0.1113, 0.0851, 0.4653], ["Se", "8d", 0.3599, 0.0852, 0.9533], ["O", "4a", 0, 0, 0.2499], ["O", "4c", 0.2045, 0.25, 0.3635], ["O", "8d", 0.0109, 0.1625, 0.1958], ["O", "8d", 0.2301, 0.0549, 0.0796], ["O", "8d", 0.3029, 0.1565, 0.7524], ["O", "8d", 0.4221, 0.1452, 0.1732]], "relaxed_in": "r²SCAN+rVV10", "starting_structure": "a measured one from the Crystallography Open Database"}, "values": {"largest_r_pm_per_V": null, "largest_n3r_pm_per_V": null, "largest_n3r_over_the_permittivity_along_the_field_pm_per_V": null}, "ground_state": {"method": "r²SCAN+rVV10", "program": "dft", "energy_above_hull_meV_per_atom": 0, "magnetic_order": "none"}, "notes_on_the_results": {"notes": ["This run failed a check, so its figures are only in these notes, as calculated, and aren't given as values. A polar vibration, at 18 cm⁻¹, is too near zero to tell whether the crystal would distort, since for such a vibration a real frequency under 20 cm⁻¹ can't be told from an imaginary one. That vibration's kinetic energy is 63% Bi and 28% O. The polar vibrations' springs are so weak, above all that of the one at 18 cm⁻¹, that an error of 0.06 eV/Å² in the force constants could change the result by more than a quarter.", "The electrons' response keeps r²SCAN's own gap, which is about 3.4 eV on its k-mesh, though a mesh can miss the band edges. The cell is clamped, as above its acoustic resonances, so the part that a piezoelectric strain adds is left out.", "r in pm/V, with its electrons' and its ions' parts in brackets, and x, y and z along a, b and c: r₄₂ = +13.9 (−0.28, +14.2), r₃₃ = +2.11 (−0.14, +2.25), r₂₃ = +0.56 (−0.29, +0.85), r₁₃ = +0.29 (+0.19, +0.10), r₅₁ = +0.02 (+0.17, −0.16), and symmetry gives the rest.", "The largest coefficient for any polarisation of the light and direction of the field is 14.0 pm/V, for light polarised at θ = 45° from z and φ = 90° from x, and a field at θ = 85° from z and φ = 90° from x. The clamped permittivity along that field is 136.", "Of that coefficient, taken as positive, the electrons give −0.29 pm/V and the ions +14.3. The ions' largest part comes from the vibration at 18 cm⁻¹ (+14.1 pm/V, with its kinetic energy 63% on Bi and 28% on O). An error of 0.06 eV/Å² in the force constants could change the largest r by up to about 15.4 pm/V.", "The electrons' refractive index n at low frequency is 2.127 for light polarised along a, 2.183 along b and 2.250 along c. A field E changes the refractive index n by −n³rE/2.", "The product n³r reaches 153 pm/V, for about the same light and field as r.", "The ratio of n³r to the clamped permittivity along the field reaches 1.91 pm/V, for light polarised at θ = 42° from z and φ = 90° from x, and a field at θ = 76° from z and φ = 19° from x. There n is 2.219, the clamped permittivity is 27.6, and r is 4.83 pm/V, of which the electrons give −0.14 pm/V and the ions +4.97. The ions' largest part comes from the vibration at 18 cm⁻¹ (+4.56 pm/V, with its kinetic energy 63% on Bi and 28% on O). An error of 0.06 eV/Å² in the force constants could change the r in the largest n³r over the permittivity by up to about 5.03 pm/V.", "The remaining notes are on the crystal's structure and ground state.", "The ground state's band edges weren't searched for again with spin–orbit coupling, so its gap with that may be too wide."]}, "run_times": {"this_property": ["r²SCAN DFPT Raman tensors and χ⁽²⁾ with their ground state (32 atoms, 6 k-points, 48-point k-mesh for the field's response in a reduced basis): 16 min on 32 vCPUs (AMD EPYC).", "r²SCAN+rVV10 finite-difference Γ-point phonons with their ground state (32 atoms, 24 k-points): 27 min on 16 vCPUs (AMD EPYC).", "r²SCAN DFPT permittivity and Born charges with their ground state (32 atoms, 24 k-points, 128-point k-mesh for the field's response in a reduced basis): 4.8 min on 16 vCPUs (AMD EPYC).", "Together these used 17 vCPU-hours."]}}